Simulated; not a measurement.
{"formula": "CsCeTa2O7", "space_group": "P4/mmm", "property": "band gap", "method": {"name": "HSE06, without phonons or spin–orbit coupling", "program": "dft", "known_error": "We have no test on such magnets, and in our tests on 44 magnetic insulators of 3d metals HSE06 missed the measured gap by 0.7 eV on average."}, "notes": ["Whether the gap is direct is judged in the zone of the magnetic cell, which is twice as large as the crystal's primitive cell and folds its bands.", "Spin–orbit coupling, which is left out, splits a partly filled f shell, and may change this gap markedly.", "The remaining notes are on the crystal's structure and ground state.", "r²SCAN+U can choose the wrong magnetic order, or give one to a crystal that really has none."], "caution": "Some of these results are doubtful; see the notes after them.", "values": {"band_gap_eV": 2.81, "gap_type": "direct", "least_direct_gap_eV": 2.81, "band_gap_with_spin_orbit_eV": null, "sizes_of_the_largest_moments_within_atomic_spheres_μB": {"Ce": 0.96}}, "structure": {"cell": {"a": 3.892, "c": 11.38}, "sites": [["Cs", "1a", 0, 0, 0], ["Ce", "1b", 0, 0, 0.5], ["Ta", "2h", 0.5, 0.5, 0.3028], ["O", "1d", 0.5, 0.5, 0.5], ["O", "2h", 0.5, 0.5, 0.1461], ["O", "4i", 0, 0.5, 0.34]], "relaxed_in": "r²SCAN+U (U = 1 eV on Ce)", "starting_structure": "a calculated one, made by putting other elements into a structure from the Materials Project or the Crystallography Open Database and relaxing it with the learned potential PET-OMat"}, "ground_state": {"method": "r²SCAN+U", "program": "dft", "energy_above_hull_meV_per_atom": 15, "band_gap_eV": 1.25, "band_gap_with_spin_orbit_eV": 1.21, "magnetic_order": "antiferromagnetic"}, "notes_on_the_results": {"notes": ["HSE06's state is the lower of two that were found with the d or f orbitals filled differently, by 54 meV per atom.", "HSE06 with spin–orbit coupling isn't set up here for magnets. The change that the coupling makes in r²SCAN+U would leave a gap of 2.77 eV, but what it does to this partly filled shell there needn't hold in HSE06."]}, "run_times": {"this_property": ["HSE06 single point with band energies, 2 runs (22 atoms, 18 k-points, bands at 4 k-points, spin-polarised): 4.5 to 4.8 min each on 16 vCPUs (Intel Xeon).", "PBEsol+U single point, 2 runs (22 atoms, 8 k-points, spin-polarised): 16 to 19 s each on 4 vCPUs (Intel Xeon).", "PBEsol+U search for the lowest filling of the orbitals (22 atoms, 8 k-points, spin-polarised, light settings): 23 s on 4 vCPUs (Intel Xeon).", "Together these used 2.6 vCPU-hours."]}}